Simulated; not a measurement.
{"formula": "BiCuOSe", "space_group": "P4/nmm", "property": "the elastic constants, and the bulk, shear and Young's moduli", "method": {"name": "small strains, starting from the crystal as relaxed in BLYP", "program": "our DFT code", "run_in": "BLYP", "as_run": ["Our DFT code strained the relaxed crystal, in BLYP."], "in_general": "The cell is strained slightly along each independent direction, its atoms are relaxed, and the elastic constants are read from the stresses, in the ground state's own method and magnetic order. The moduli are Hill's means for a dense polycrystal at 0 K. They say how a perfect crystal gives at first, and nothing of when it yields or breaks. Our DFT code, VASP or ABINIT gives the forces and stresses, and our own scripts fit the constants to them. Outside our DFT code they also relax the atoms, and they correct VASP's stress for its cutoff."}, "notes": ["Our DFT code strained the relaxed crystal, in BLYP."], "caution": "Some of these results are doubtful; see the notes after them.", "structure": {"origin_choice": 2, "cell": {"a": 4.023, "c": 9.449}, "sites": [["Bi", "2c", 0.25, 0.25, 0.3655], ["Cu", "2a", 0.75, 0.25, 0], ["O", "2b", 0.75, 0.25, 0.5], ["Se", "2c", 0.25, 0.25, 0.8292]], "relaxed_in": "BLYP", "starting_structure": "a calculated one from the Materials Project"}, "values": {"bulk_modulus_in_GPa": 60, "shear_modulus_in_GPa": 12, "Young's_modulus_in_GPa": 34}, "notes_on_the_results": {"notes": ["Elastic constants in GPa (atoms relaxed under strains of about 2%, x along a and y in the plane of a and b): C₁₁ = 113, C₁₂ = 40.2, C₁₃ = 39.3, C₃₃ = 81.2, C₄₄ = 2.3, C₆₆ = 28.8.", "A polycrystal, by Hill's mean: bulk modulus 59.8 GPa, shear modulus 12.2 GPa, Young's modulus 34.3 GPa, Poisson's ratio 0.40. The crystal is so anisotropic that the mean is only a rough guide, since Reuss's and Voigt's bounds put the shear modulus between 5.2 and 19.3 GPa.", "A strain moves atoms by up to 0.09 Å, so a constant may depend on the strain's size."]}, "run_times": {"this_calculation": ["Our DFT code, BLYP relaxation in a fixed cell for the elastic constants, 5 runs (8 atoms, 2,023 k-points): from 15 s (3 steps) to 3.3 min (8 steps) on 16 vCPUs (AMD EPYC), summing to 6.1 min.", "Our DFT code, BLYP single point for the elastic constants (8 atoms, 2,023 k-points): 21 s on 4 vCPUs (AMD EPYC).", "Together these used 99 vCPU-minutes."]}}